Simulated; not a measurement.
{"formula": "Li3IBr2", "space_group": "Cc", "property": "refractive index and optical absorption", "method": {"name": "r²SCAN+rVV10 by independent particles, moved to HSE06's gap, without excitons, local fields, phonons or spin–orbit coupling", "program": "dft", "known_error": "In our tests on 54 crystals with direct gaps over 1.2 eV, it missed the refractive index measured below the gap by 3% on average, while Abbe numbers were about a quarter too high, and absorption near the edge was often only half the measured."}, "notes": ["If p, d or f levels of I form a band edge, spin–orbit coupling mixes them, which can shrink the spread between polarisations.", "The onsets rest on HSE06's gap, which is too narrow in such halides, and leave out excitons, which lower a real edge and so take back part of that error. In our tests on five, that gap lay from 1.5 eV under the measured edge of absorption to 0.3 above it.", "The remaining notes are on the crystal's structure and ground state.", "The gap of a halide in r²SCAN+rVV10 is typically 25 to 35% too narrow, by our tests.", "With spin–orbit coupling a gap in r²SCAN+rVV10 is usually too narrow, so it needn't be nearer the real one than the gap without."], "caution": "Some of these results are doubtful; see the notes after them.", "values": {"refractive_index_at_long_wavelengths": 1.73, "electronic_permittivity": 2.99, "refractive_index_at_589_nm": 1.76, "birefringence_at_long_wavelengths": 0.001, "birefringence_at_589_nm": 0.001, "abbe_number": 34, "onset_of_direct_absorption_at_1_per_μm_eV": 5.65, "onset_above_band_gap_eV": 0.11, "onset_of_direct_absorption_at_10_per_μm_eV": 6.32, "direct_absorption_at_589_nm_per_μm": 0, "efficiency_of_an_ideal_solar_cell_0.5_μm_thick_by_direct_absorption_percent": 0.0}, "structure": {"cell": {"a": 7.338, "b": 12.695, "c": 7.328, "beta": 109.45}, "sites": [["Li", "4a", 0, 0.0827, 0], ["Li", "4a", 0.031, 0.2367, 0.502], ["Li", "4a", 0.0356, 0.405, 0.0261], ["I", "4a", 0.3963, 0.0871, 0.1322], ["Br", "4a", 0.3962, 0.2541, 0.6353], ["Br", "4a", 0.3974, 0.418, 0.1345]], "relaxed_in": "r²SCAN+rVV10", "starting_structure": "a calculated one from the Alexandria database"}, "ground_state": {"method": "r²SCAN+rVV10", "program": "dft", "energy_above_hull_meV_per_atom": 17, "magnetic_order": "none"}, "notes_on_the_results": {"notes": ["Every transition is moved up by 0.52 eV, which makes the least direct gap 5.55 eV, as in HSE06. That is also its band gap.", "The transition across r²SCAN+rVV10's least direct gap, at Γ, is allowed: its Kane energy 2|p|²/m is 2.26 eV, as a mean over polarisations.", "Some polarisation reaches 1 per μm at 5.56 eV, and at 5.76 eV all of them do, a spread of 0.20 eV. The first polarisation lies along c and the last perpendicular to the bc plane, 89° apart.", "Up to 13 eV, the mean ε₂, smoothed by 0.1 eV, has peaks of 5.7 at 8.0 eV and 6.7 at 9.3 eV.", "Spin–orbit coupling, which is left out, narrows the least direct gap by 0.24 eV, and may move the onsets by as much."]}, "run_times": {"this_property": ["HSE06 single point with band energies (12 atoms, 3×3×3 k-mesh, bands at 6 k-points): 38 s on 16 vCPUs (Intel Xeon).", "r²SCAN+rVV10 single point with independent-particle optics (12 atoms, 60 k-points, 30-point k-mesh for the optics, 98 bands, k·p interpolation between the k-points): 2.8 min on 4 vCPUs (Intel Xeon).", "r²SCAN+rVV10 single point with independent-particle optics (12 atoms, 60 k-points, 1 k-point for the optics, 33 empty bands): 1.9 min on 4 vCPUs (Intel Xeon).", "Together these used 29 vCPU-minutes."]}}